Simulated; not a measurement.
{"step": "SiH4* + Cl* → SiH3* + HCl*", "covered_by": "Cl*, 14 in the cell, or 9.1 a nm²", "face": "NbSi₂(10-12)", "about": "Part of a network of reactions for the thermal atomic layer deposition of NbSi2 on itself. The slab was cut from the crystal at rev-vdW-DF2's lattice (a = 4.810, c = 6.607 Å), and is 7.6 Å thick, with its lowest 52% of atoms held and Si outermost. In rev-vdW-DF2 it had the lowest surface energy, by only 1 to 3%, of 24 endings of 6 low-index faces that aren't polar, each in its smallest cell, at chemical potentials midway between those of the film's equilibria with its two neighbouring solids. In rev-vdW-DF2's tests of this slab with Cl, CO and an adatom, a finer k-mesh than the energies' moved an energy of adsorption by up to 0.006 eV (0.5%), a wider cell (where the site was the same) by 0.01 eV (1.0%), and more held layers by 0.03 eV (2.5%), where the percentages are of those energies' mean size.", "method": "Plane-wave PAW DFT in our DFT code. rev-vdW-DF2 made the structures and vibrations, from starts that learned potentials proposed, and r²SCAN+rVV10, optB88-vdW and RPBE are single points on those structures. optB88-vdW is close kin to rev-vdW-DF2, so their agreement shows little. RPBE has no dispersion, so it binds large fragments too weakly, to the slab and to each other. A star marks what is adsorbed. Energies are electronic, with no zero-point energy unless they say so. PET-MAD ran with D3 dispersion. The slab is Nb27Si60, with its lowest 45 atoms held, in a cell of 1.53 nm² by 25 Å, with a dipole correction. Its k-mesh is 2×2 shifted for structures and 3×3 shifted for energies, which are extrapolated from a Gaussian smearing of 0.2 eV. Each energy had a search for lower electronic states. rev-vdW-DF2's also tested for a magnet, and the other methods have spin only where it found one. In a bond or a structure the slab's atoms are marked (s) and the layer's (l), and z is from the slab's highest atom under the layer alone. Atoms count as bonded within 1.22 times the sum of their covalent radii plus 0.1 Å, and hollows of different stacking aren't told apart. Wavenumbers are with the slab held still, so by the reduced mass the stretch of a bond to one of its atoms is too low, by up to about half where that atom is much the lighter. The layer is held still too, so the stretch of a heavy atom's bond to one of its light atoms can be several times too low. The layer's copies are spectators, and whatever the equation names is added to them. Every structure has that same count, which stay whole on the slab but are arranged anew, and its energy is taken against the layer alone, as its own search arranged it, which needn't be the lowest way. What is added can squeeze the spectators into the rest of a small cell, which can cost more than on a wide face at this coverage. Only a metal atom that is added, bare or in a complex, may bond to spectators, and not if one of its ligands is their like. Any other bond to one counts as another species, and so as another step. Whether such a layer would form, or last at a process's temperature, isn't tested here. Each reactant and product is at its lowest found, in a cell of its own with the whole layer. But SiH4* was sought by landing the free molecule, so a lower form may lie behind a barrier. A path may pass through such a form, and the values still count from the given one.", "the_layer_alone_in_rev-vdW-DF2": {"copies_by_their_bonds": {"Cl to 1 Nb and 1 Si": 9, "Cl to 1 Si": 4, "Cl to 2 Nb": 1}, "it_rebuilds_the_face": "It moves atoms of the slab by up to about 1.6 Å."}, "search": "The learned potential PET-MAD began 18 scans and 40 guesses with the bonds half made, tried tops in 96 further arrangements of the spectators, and refined the lowest. DFT tried 2 of its lowest paths, and a lower one may exist. Moves between sites, of the spectators too, are taken to be faster than the step.", "known_errors": ["Against 15 barriers of small molecules on Ru, Rh, Ir and NiAl, derived from measurements (three are those of functionals that match molecular beams, one of them RPBE), the mean absolute error was 0.41 eV (46% of the mean size) in rev-vdW-DF2, 0.50 (55%) in r²SCAN+rVV10, 0.35 (39%) in optB88-vdW and 0.16 (18%) in RPBE. On average rev-vdW-DF2 put the 7 from the gas 0.56 eV (77%) too low, the 5 splittings on the surface 0.29 eV (31%) too low and the 3 recombinations 0.28 eV (22%) too high. In rev-vdW-DF2, 29 differences between them of over 0.2 eV (0.87 on average) were 58% off, and 86% had the right sign. So rev-vdW-DF2 missed our pass mark (0.2 eV and 25%, with differences under 50% off and 85% right in sign). RPBE met it. Trends between faces are barely tested. No measured case had a halogen, a precursor or a large ligand, or was on Mo or a silicide.", "That check is of clean faces. Among spectators only two values were checked, water's binding among O on Ru and CO's barrier to burning among O on Rh (with 0.44 of a layer, against the measured 0.5), and the mean absolute error was 0.18 eV (20% of the mean size) in rev-vdW-DF2, 0.33 (37%) in r²SCAN+rVV10, 0.18 (21%) in optB88-vdW and 0.27 (30%) in RPBE. These are too few for a pass.", "A lower arrangement may exist. A fragment that is no step's reactant has seldom had such a start.", "Of 161 random states and tops on covered faces, a search twice as long from another seed found one lower by over 0.1 eV for 29 (18%), by 1.12 eV at most, and only a higher one for 25. It found one for 1 of the 2 that had none.", "In 14 random cases with no spin in the narrower cells, VASP's r²SCAN+rVV10 gave the saddles' heights over their two ends within 0.008 eV of this program's on average (1.0% of their mean size), and 0.04 eV at worst."], "outcome": "The top is a saddle that was converged on DFT's forces, with a negative curvature along its mode. DFT relaxations from its two sides gave the structures before and after it. Those could stop at 0.05 eV/Å, so either may be a shelf and no true minimum.", "top_above_the_reactants_eV": {"covered": {"rev-vdW-DF2": 2.78, "r²SCAN+rVV10": 3.22, "optB88-vdW": 3.09, "RPBE": 3.72, "range": "0.94 eV, 29% of their mean size (0.44 eV without RPBE)"}}, "top_above_the_products_eV": {"covered": {"rev-vdW-DF2": 1.71, "r²SCAN+rVV10": 2.06, "optB88-vdW": 1.76, "RPBE": 2.36, "range": "0.65 eV, 33% of their mean size (0.35 eV without RPBE)"}}, "reaction_energy_eV": {"covered": {"rev-vdW-DF2": 1.08, "r²SCAN+rVV10": 1.15, "optB88-vdW": 1.34, "RPBE": 1.35, "range": "0.27 eV, 22% of their mean size (0.26 eV without RPBE)", "signs": "agree"}, "clean": {"rev-vdW-DF2": 1.16, "r²SCAN+rVV10": 1.25, "optB88-vdW": 1.04, "RPBE": 0.85}}, "rates": {"about": "By transition-state theory, at kT/h over the highest in free energy of the top and the two sides, with no tunnelling, diffusion or count of equivalent paths. Where two fragments meet, a constant is per site, and is to be multiplied by both coverages. The adsorbate's atoms vibrate harmonically on a rigid slab, with imaginary modes and those under 50 cm⁻¹ raised to that, which understates the entropy of what is loosely bound. They leave out the layer's own vibrations and the entropy of its arrangements.", "°C": [200, 300, 400], "forward": {"rev-vdW-DF2_zero_point_change_to_the_top_eV": -0.08, "rev-vdW-DF2_prefactor_over_the_top_at_300_°C_per_s": "6.2e+10", "log10_rate_constant_per_s": {"rev-vdW-DF2": [-18.0, -13.0, -9.4], "r²SCAN+rVV10": [-22.6, -16.8, -12.7], "optB88-vdW": [-21.2, -15.7, -11.7], "RPBE": [-27.9, -21.2, -16.4], "range": [9.9, 8.2, 7.0], "range_without_RPBE": [4.6, 3.8, 3.3]}}, "backward": {"rev-vdW-DF2_zero_point_change_to_the_top_eV": -0.09, "rev-vdW-DF2_prefactor_over_the_top_at_300_°C_per_s": "1.7e+11", "log10_rate_constant_per_s": {"rev-vdW-DF2": [-6.0, -3.0, -0.9], "r²SCAN+rVV10": [-9.8, -6.1, -3.6], "optB88-vdW": [-6.5, -3.4, -1.3], "RPBE": [-13.0, -8.8, -5.8], "range": [7.0, 5.8, 4.9], "range_without_RPBE": [3.8, 3.1, 2.7]}}}, "in_rev-vdW-DF2": {"apart": {"SiH4*": "it lies clear of the slab", "Cl*": "Cl to 1 Si", "HCl*": "it lies clear of the slab", "SiH3*": "Si to 1 Si"}, "along_the_path": {"before": {"eV_against_the_top_on_the_structures_mesh": -1.41, "parting_Si1–H5_Å": 1.51, "forming_H5–Cl6_Å": 3.49, "bonded": "Cl to 1 Si"}, "top": {"eV_against_the_top_on_the_structures_mesh": 0.0, "parting_Si1–H5_Å": 1.99, "forming_H5–Cl6_Å": 1.56, "bonded": "Si to 1 Si; Cl to 1 Si"}, "after": {"eV_against_the_top_on_the_structures_mesh": -0.46, "parting_Si1–H5_Å": 2.8, "forming_H5–Cl6_Å": 1.31, "bonded": "Si to 1 Si"}}, "at_the_top": {"bonds_to_the_slab_Å": {"Si1–Si(s)": [2.53], "Cl6–Si(s)": [2.33]}, "own_bonds_Å": {"Si1–H2": 1.48, "Si1–H3": 1.5, "Si1–H4": 1.49, "H5–Cl6": 1.56}, "bader_charge_e": -0.2, "bader_charges_e": {"Si1": 1.98, "H2": -0.64, "H3": -0.61, "H4": -0.62, "H5": 0.14, "Cl6": -0.46}, "work_function_eV": {"the_layer_alone": 5.21, "with_it": 5.13}, "wavenumbers_cm-1": "839i 113 132 147 187 228 243 311 486 571 686 740 868 902 944 2126 2174 2221", "to_the_nearest_spectators_Å": ["H4–Cl(l) 2.66", "H2–Cl(l) 2.68", "Si1–Cl(l) 3.15"], "structure_Å": "Si1 0.00 0.00 2.15; H2 -1.40 -0.49 2.24; H3 0.84 -0.76 3.12; H4 0.05 1.44 2.52; H5 1.23 -1.14 1.08; Cl6 2.27 -2.30 1.16; Si(s) 0.28 0.35 -0.34; Si(s) 2.87 -2.65 -1.06; Cl(l) -0.03 3.56 0.92; Cl(l) -3.12 -1.72 0.60; Cl(l) 2.91 1.16 1.79"}}, "notes": ["SiH4* is bound differently on the clean face (Si to 2 Nb and 1 Si; H to 1 Nb (×2)), so the two faces' values are of unlike states.", "The clean face's top is no saddle."], "doubts": ["Some of these results are doubtful; see the notes after them."], "notes_on_the_results": {"doubts": ["SiH4*, with the layer, moves an atom of the slab by about 1.56 Å, so it doesn't simply lie on the face as that was cut.", "In rev-vdW-DF2 1 of 6 starts of SiH4* didn't stay as they were. The lowest of those became SiH3* + H*, 0.27 eV above the given state, which may be short-lived.", "In rev-vdW-DF2 1 of 2 starts of SiH4* on the clean face didn't stay as they were. The lowest of those became SiH3* + H*, 0.02 eV below the given state, which may be short-lived.", "Cl*, with the layer, moves an atom of the slab by about 2.04 Å, so it doesn't simply lie on the face as that was cut.", "HCl*, with the layer, moves an atom of the slab by about 1.35 Å, so it doesn't simply lie on the face as that was cut.", "SiH3*, with the layer, moves an atom of the slab by about 1.6 Å, so it doesn't simply lie on the face as that was cut.", "In rev-vdW-DF2 1 of 5 starts of SiH3* didn't stay as they were. The lowest of those moved an atom of the surface by 2.3 Å, 0.53 eV above the given state.", "The top, with the layer, moves an atom of the slab by about 1.48 Å, so it doesn't simply lie on the face as that was cut."]}, "run_times": ["a search for a fragment's layers with the learned potential PET-MAD (107 atoms): 3,596 s on 16 vCPUs (AMD EPYC).", "anneals by molecular dynamics, and relaxations with a learned potential, and not DFT (101 atoms): 86 s on one shared H100.", "relaxations with a learned potential, and not DFT (101 atoms): 1 s on one shared H100.", "rev-vdW-DF2 relaxation of a slab in our DFT code, 5 runs (101 atoms): 80 to 106 s each on 16 vCPUs (AMD EPYC).", "rev-vdW-DF2 single point on a slab in our DFT code, with a search for lower electronic states, 4 runs (101 to 107 atoms): 35 to 250 s each on 16 vCPUs (AMD EPYC, Intel Xeon).", "a search for a fragment's poses with the learned potential PET-MAD (92 atoms): 183 s on 16 vCPUs (AMD EPYC).", "a search for a step's saddles with the learned potential PET-MAD, 2 runs (93 to 107 atoms): 2,147 to 2,736 s each on 16 vCPUs (AMD EPYC).", "a search for a fragment's poses among spectators with the learned potential PET-MAD (106 atoms): 1,229 s on 16 vCPUs (AMD EPYC).", "rev-vdW-DF2 search for a saddle and its ends in our DFT code, with the learned potential PET-MAD choosing the steps (107 atoms): 663 s on 16 vCPUs (AMD EPYC).", "r²SCAN+rVV10 single point on a slab in our DFT code, with a search for lower electronic states, 2 runs (101 to 107 atoms): 196 to 215 s each on 16 vCPUs (AMD EPYC, Intel Xeon).", "optB88-vdW single point on a slab in our DFT code, with a search for lower electronic states, 2 runs (101 to 107 atoms): 52 s each on 16 vCPUs (AMD EPYC).", "RPBE single point on a slab in our DFT code, with a search for lower electronic states, 2 runs (101 to 107 atoms): 27 to 62 s each on 16 vCPUs (AMD EPYC, Intel Xeon).", "rev-vdW-DF2 force constants of an adsorbate by finite differences in our DFT code (107 atoms): 492 s on 16 vCPUs (AMD EPYC)."]}